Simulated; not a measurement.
{"formula": "FeSeO4", "space_group": "Pnma", "property": "a calculation that gave no result", "of": {"calculation": "magnetocrystalline anisotropy", "settings": {"functional": "r2SCAN", "self-consistent": false}}, "method": {"name": "magnetocrystalline anisotropy, for the crystal as relaxed in r²SCAN+U (U = 2.5 eV on Fe)", "program": "dft"}, "notes": ["The remaining notes are on the crystal's structure and ground state.", "In our tests on oxides, the gap in r²SCAN with a U missed measured ones by 0.5 eV on average, and was about as often too wide as too narrow.", "r²SCAN+U can choose the wrong magnetic order, or give one to a crystal that really has none."], "structure": {"cell": {"a": 9.181, "b": 6.833, "c": 4.959}, "sites": [["Fe", "4a", 0, 0, 0], ["Se", "4c", 0.1796, 0.25, 0.4762], ["O", "4c", 0.1194, 0.25, 0.7909], ["O", "4c", 0.361, 0.25, 0.4524], ["O", "8d", 0.125, 0.0484, 0.3295]], "relaxed_in": "r²SCAN+U (U = 2.5 eV on Fe)", "starting_structure": "a guess, made by putting other elements into another crystal's structure, and relaxing or resizing it with learned potentials"}, "ground_state": {"method": "r²SCAN+U", "program": "dft", "energy_above_hull_meV_per_atom": 76, "magnetic_order": "antiferromagnetic"}, "notes_on_the_results": {"notes": ["The anisotropy is not settled, since the spins' response to spin–orbit coupling comes out unstable. An unstable response may be the method's fault, or the calculated collinear order may be no minimum."]}, "run_times": {"this_calculation": ["r²SCAN single point with force-theorem magnetic anisotropy, stopped by an error, 3 runs (24 atoms, 32 k-points, spin-polarised): 55 s to 2.3 min each on 16 vCPUs (Intel Xeon), summing to 4.3 min."]}}